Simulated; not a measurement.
{"material": "amorphous In₄₇Ga₃₇Zn₁₆ oxide", "nominal_atomic_percent": {"Ga": 15.29, "In": 19.42, "O": 58.68, "Zn": 6.61}, "how_its_cells_were_made": "The learned potential PET-MAD-S 1.6 cooled 6 melts of about 98 atoms (starting temperature 3300 to 3600 K) at 73 to 78 K/ps, with its pressure corrected to DFT's, to 45% of their starting temperature, and then to 300 K in a few ps. VASP, in r²SCAN+rVV10 without spin, then relaxed each glass's atoms and volume at 0 K. Springs kept the hot anions from pairing. So fast a quench leaves more disorder than a real glass has, and the composition may really crystallise or unmix.", "cell": "Number 3 of 6. One cell's values scatter about the glass's.", "atoms_in_the_cell": {"Ga": 15, "In": 19, "O": 58, "Zn": 7}, "structure": {"method": "A learned potential's quench, last relaxed in r²SCAN+rVV10 by our DFT code.", "cubic_cell_side_angstrom": 10.693, "positions_angstrom": {"Ga": [[0.09, 10.07, 10.39], [7.11, 1.81, 6.29], [4.7, 0.58, 4.17], [6.46, 9.62, 7.17], [8.99, 6.62, 3.16], [2.83, 4.54, 7.82], [3.7, 9.45, 6.92], [7.21, 1.42, 1.68], [8.73, 9.41, 1.91], [1.61, 10.36, 4.71], [4.44, 9.56, 2.04], [2.62, 2.87, 5.11], [3.9, 6.18, 1.31], [6.5, 9.57, 10.3], [8.12, 5.4, 8.95]], "In": [[5.44, 6.85, 8.51], [8.76, 3.88, 1.58], [3.06, 8.68, 10.2], [0.98, 2.33, 10.14], [5.66, 3.93, 10.31], [4.34, 1.72, 8.33], [8.5, 6.72, 6.11], [4.02, 2.12, 1.66], [4.54, 7.35, 4.52], [8.14, 1.72, 9.19], [1.43, 7.79, 2.61], [10.21, 3.49, 7.35], [1.11, 4.14, 2.5], [0.84, 7.66, 8.02], [5.56, 4.23, 3.62], [1.26, 0.57, 2.03], [0.71, 5.6, 10.37], [1.1, 6.03, 5.28], [9.44, 9.77, 6.91]], "O": [[7.9, 5.76, 4.35], [3.62, 3.18, 6.75], [7.12, 5.94, 7.47], [4.81, 9.71, 0.24], [7.47, 2.81, 0.3], [4.85, 5.44, 5.14], [8.73, 3.74, 8.75], [3.27, 8.09, 1.73], [7.55, 0.31, 10.66], [10.61, 3.97, 0.62], [6.7, 8.58, 8.77], [5.33, 6.47, 2.53], [8.93, 2.3, 5.88], [8.21, 0.24, 2.75], [8.58, 5.95, 1.51], [2.43, 7.59, 4.53], [4.13, 2.43, 4.0], [4.6, 4.87, 8.44], [5.29, 9.21, 3.67], [9.64, 6.4, 9.23], [0.73, 9.63, 3.29], [1.08, 2.68, 6.24], [4.93, 10.48, 7.85], [3.29, 0.15, 2.71], [2.11, 4.44, 4.28], [6.74, 5.69, 10.15], [0.48, 10.54, 6.16], [1.41, 4.14, 8.98], [7.83, 0.3, 7.5], [2.0, 2.5, 1.37], [10.3, 7.83, 6.38], [2.06, 6.07, 7.15], [2.47, 8.98, 8.13], [4.97, 8.12, 6.62], [6.57, 3.39, 5.43], [5.58, 0.85, 2.29], [10.05, 9.26, 8.9], [7.72, 8.78, 6.02], [9.99, 5.13, 6.1], [1.84, 10.19, 0.23], [4.63, 2.2, 10.33], [7.51, 8.43, 0.71], [6.34, 2.42, 7.99], [4.27, 6.91, 10.27], [2.06, 5.75, 1.45], [1.42, 1.45, 4.02], [1.32, 7.46, 10.01], [3.3, 10.52, 5.46], [7.23, 3.14, 2.84], [9.97, 3.43, 3.31], [0.11, 6.34, 3.35], [2.37, 1.38, 8.82], [8.48, 8.35, 3.39], [6.21, 0.42, 5.33], [10.4, 0.97, 0.6], [10.16, 8.78, 0.96], [4.61, 4.24, 1.51], [10.27, 1.65, 8.59]], "Zn": [[8.39, 3.85, 4.63], [6.77, 6.68, 1.26], [5.53, 4.37, 6.69], [9.05, 7.91, 10.21], [10.45, 2.07, 4.73], [7.22, 9.69, 4.21], [1.19, 1.04, 7.44]]}}, "density": {"method": "The volume that VASP's r²SCAN+rVV10 gave after the learned potential's quench.", "known_error": "It was 4% from the measured density (root mean square) in 45 oxide glasses and dense films.", "g_per_cm3": 6.27}, "thermal_conductivity": {"method": "Calculated by the harmonic theory of Allen and Feldman, in r²SCAN+rVV10 without spin, by our plane-wave PAW DFT code. That relaxed the cell's atoms again at its volume, to 0.003 eV/Å, and found its force constants by perturbation theory, at 500 eV and Γ. They were interpolated to 4×4×4 wavevectors, with the long-ranged forces of the Born charges. A mode's diffusivity sums its couplings to the others by the heat flux, and we gave that sum's delta function a Gaussian's standard deviation of 1 meV, which is four spacings of the lower half of the modes. The modes have Bose–Einstein statistics, and the structure is frozen at every temperature. Anharmonicity, the long free paths of sound waves, any electrons' heat and a film's interfaces are left out.", "known_error": "It usually reads low, and it failed its check on films. For about 55 bulk oxide glasses at room temperature, it gave a median 0.8 of the measured value, and 0.65 to 1.1 for eight in ten. About a quarter of those were measured as diffusivities, which we multiplied by our own heat capacities. For 19 oxide and nitride films the median was 0.8 too, but that range was 0.5 to 1.6, and it predicted the changes between one laboratory's films no better than assuming none. In–Zn and In–Ga–Zn oxides read 0.45 to 0.75, and no oxide of Hf or Zr could be checked. Other temperatures are nearly unchecked, and the cold values can be much lower still, as Si₃N₄'s was at 100 K.", "at_300_k_w_per_m_k": 0.796, "along_x_y_and_z_at_300_k_w_per_m_k": [0.798, 0.775, 0.815], "by_temperature_w_per_m_k": {"100 K": 0.448, "150 K": 0.589, "200 K": 0.685, "250 K": 0.751, "300 K": 0.796, "400 K": 0.851, "500 K": 0.881, "600 K": 0.899}}, "dielectric_response": {"method": "Perturbation theory in r²SCAN+rVV10 by our DFT code, on a shifted 2×2×2 mesh, with the ions' part from the harmonic modes at Γ. One soft mode can dominate that part in a cell.", "known_error": "These weren't themselves checked against measurements. In 356 oxide cells both constants were a median 2% above those of a method in VASP, whose static constant erred by about 25% against measured oxides. That one was 1.6 to 1.8 times too high for five of nine films with much La or Zr, and only 0.4 to 0.6 of the four highest measured constants, those of Nb₂O₅, SrTa₂O₆, LaLuO₃ and a bismuth borate.", "electronic_dielectric_constant": 4.22, "static_dielectric_constant": 17.4, "mean_born_charges_e": {"Ga": 2.96, "In": 3.25, "O": -2.09, "Zn": 2.16}}, "run_times": ["r²SCAN+rVV10 relaxation, perturbation theory with a field and Allen–Feldman sums in our DFT code (99 atoms): 696 s on 16 vCPUs (AMD EPYC)."]}